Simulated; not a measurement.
{"formula": "Ag2PSe3", "space_group": "P2_12_12_1", "property": "Bader charges", "method": {"name": "r²SCAN, with Bader's analysis of the density", "program": "our DFT code", "known_error": "In our tests on over 100 crystals, our DFT code's and VASP's mean charges of an element differed by 0.01 e in the median, and by about 0.3 e at most, in perchlorates, where our DFT code's match a calculation with all the electrons."}, "notes": ["A Bader charge is not an oxidation state: in a salt it's usually smaller, and in an alloy it also counts how the atoms share the space.", "Our own script averages the atoms' charges, and gives any maximum of the density on a bond between two like atoms of a non-metal or metalloid to those atoms.", "The remaining notes are on the crystal's structure and ground state.", "r²SCAN puts Cu's and Ag's filled d levels too high, so such a compound's gap is typically 0.6 to 1.1 eV too narrow, and can close."], "values": {"mean_charges_e": {"Ag": 0.36, "P": 0.4, "Se": -0.37}, "mean_basin_volumes_Å3": {"Ag": 20.5, "P": 15.2, "Se": 27.5}}, "structure": {"cell": {"a": 6.583, "b": 11.653, "c": 14.475}, "sites": [["Ag", "4a", 0.0325, 0.1966, 0.1094], ["Ag", "4a", 0.081, 0.3834, 0.6256], ["Ag", "4a", 0.0884, 0.6391, 0.6122], ["Ag", "4a", 0.2279, 0.2883, 0.3715], ["P", "4a", 0.07, 0.0049, 0.4558], ["P", "4a", 0.1112, 0.9707, 0.2991], ["Se", "4a", 0.0831, 0.6753, 0.0367], ["Se", "4a", 0.1103, 0.363, 0.9859], ["Se", "4a", 0.1288, 0.9868, 0.0187], ["Se", "4a", 0.1937, 0.4725, 0.2616], ["Se", "4a", 0.2051, 0.8831, 0.745], ["Se", "4a", 0.2364, 0.1962, 0.7867]], "relaxed_in": "r²SCAN", "starting_structure": "a measured one from the Crystallography Open Database"}, "ground_state": {"method": "r²SCAN", "program": "our DFT code", "energy_above_hull_meV_per_atom": 0, "magnetic_order": "none"}, "run_times": {"this_property": ["Our DFT code, r²SCAN single point with Bader charges (48 atoms, 40 k-points): 1.7 min on 16 vCPUs (AMD EPYC)."]}}